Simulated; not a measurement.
{"formula": "RbAgMn2Br8", "space_group": "P-3", "property": "orbital make-up of the electronic states", "method": {"name": "r²SCAN+U+rVV10 (U = 1.7 eV on Mn), with Löwdin's projections of the states", "program": "our DFT code", "known_error": "In our tests on eleven compounds of Cr to Ni, VASP's U, which acts on other orbitals than our DFT code's, gave the d states 1 to 9 points more of the valence edge, in one made the lowest empty state another band's, and moved the d states' centre up by up to 0.4 eV and the anion's p down by up to 0.6 in the five where those were compared, while another choice of orbitals often changes a share by 10 to 60% of itself."}, "notes": ["Our DFT code projects the states on free atoms' orbitals, made orthogonal by Löwdin's method, and our own script averages over energy, so counts and shares are approximate.", "A shell's centre is the mean energy of the middle 80% of its filled states, over all its element's atoms, and its marks are the means around their 10% and 90% points. Its count includes its share of the bonds, so a formally empty shell has one too.", "Energies are from the Fermi level, and states are counted down to −12 eV, or −17 for Rb 4p and Br 4p. A shell may have gaps between its marks, so its centre is a mean and needn't be a level. Weight in a distant band can pull a mark far out, and the centre too.", "The U lowers the filled states of the shell that it acts on and raises the empty ones, so these figures depend on its size.", "Densities of states are of both spins, and are converged to about 5%, except beside narrow peaks and in dips. Those at the Fermi level are averaged over about 0.1 eV, so beside a steep edge they take in its tail.", "The empty d shell of Rb isn't projected on, though those of Ca, Sr and Ba are. So the other atoms' figures take in part of that weight, and can read up to about a fifth higher than they would beside one of those three.", "The rest of the states lies in shells that aren't named, such as most elements' outer s, or in no orbital, as between the atoms. Most metals' empty p shells aren't projected on, so their neighbours' counts and shares take in part of that weight.", "These states are calculated without spin–orbit coupling, which would split Br 4p and Rb 4p.", "The remaining notes are on the crystal's structure and ground state.", "r²SCAN+U+rVV10 can choose the wrong magnetic order, or give one to a crystal that really has none."], "caution": "The crystal's structure or ground state is in some doubt; see the notes after the results.", "values": {"filled_shells": {"Rb 4p": {"electrons_per_atom": 6.0, "centre_eV": -9.62, "lower_mark_eV": -9.7, "upper_mark_eV": -9.6}, "Ag 4d": {"electrons_per_atom": 9.6, "centre_eV": -3.88, "lower_mark_eV": -4.8, "upper_mark_eV": -1.8}, "Mn 3d": {"electrons_per_atom": 5.2, "centre_eV": -3.3, "lower_mark_eV": -4.3, "upper_mark_eV": -1.0}, "Br 4p": {"electrons_per_atom": 5.5, "centre_eV": -1.92, "lower_mark_eV": -4.0, "upper_mark_eV": -0.5}}, "states_at_the_fermi_level_per_eV_per_atom": 0.2, "mean_states_per_eV_per_atom_in_ranges_from_the_fermi_level": {"−1.5 to 0 eV": 1.15, "−0.3 to 0 eV": 0.45, "0 to 0.3 eV": 0.24, "0 to 1.5 eV": 0.11}, "shares_at_the_fermi_level_percent": {"Br 4p": 83, "Mn 3d": 8, "Ag 4d": 8, "the rest": 1}, "states_at_the_fermi_level_per_eV_per_atom_of_its_element": {"Ag 4d": 0.18, "Mn 3d": 0.093, "Br 4p": 0.25}}, "structure": {"cell": {"a": 6.702, "c": 9.269}, "sites": [["Rb", "1a", 0, 0, 0], ["Ag", "1b", 0, 0, 0.5], ["Mn", "2d", "1/3", "2/3", 0.261], ["Br", "2d", "1/3", "2/3", -0.002], ["Br", "6g", -0.0256, 0.3073, 0.3279]], "relaxed_in": "r²SCAN+U+rVV10 (U = 1.7 eV on Mn)", "starting_structure": "a calculated one from the Alexandria database"}, "ground_state": {"method": "r²SCAN+U+rVV10", "program": "our DFT code", "energy_above_hull_meV_per_atom": 96, "magnetic_order": "ferrimagnetic"}, "notes_on_the_results": {"notes": ["Within 1.5 eV of the Fermi level the density of states, per eV and atom and averaged over about 0.1 eV, is highest (1.68) at −1.10 eV. It stays above half of that from −2.48 to −0.28 eV, which reaches beyond those 1.5 eV. Within 1.5 eV of the Fermi level it is lowest (0.000) at the upper end of that range.", "The remaining notes are on the crystal's structure and ground state.", "The Mn ions lie on a symmetry axis and, by a rough count from the net moment, may have their d level partly filled, and no run started from a Jahn–Teller distortion that alternates from ion to ion. So r²SCAN+U+rVV10 could have missed a gap that needs such a distortion, or an order of the orbitals or charges.", "The electrons with a U may settle in several states, and this is the lowest that a search found in this cell.", "The crystal comes out as a metal with its U, which suits insulators: a U favours moments, and an order of charges or orbitals that would open a gap can be missed."]}, "run_times": {"this_property": ["Our DFT code, r²SCAN+U+rVV10 single point with density of states (12 atoms, 144 k-points, 1,008-point k-mesh for the density of states, spin-polarised): 2.0 min on 16 vCPUs (Intel Xeon)."]}}